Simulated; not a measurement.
{"formula": "MnFe14Ge", "space_group": "Cmmm", "property": "Bader charges", "method": {"name": "r²SCAN, with Bader's analysis of the density", "program": "our DFT code", "known_error": "In our tests on over 100 crystals, our DFT code's and VASP's mean charges of an element differed by 0.01 e in the median, and by about 0.3 e at most, in perchlorates, where our DFT code's match a calculation with all the electrons."}, "notes": ["Sites are numbered by element in the order of the structure's list, and are given only where an element's atoms differ by 0.05 e or more.", "A Bader charge is not an oxidation state: in a salt it's usually smaller, and in an alloy it also counts how the atoms share the space.", "Our own script averages the atoms' charges, and gives any maximum of the density on a bond between two like atoms of a non-metal or metalloid to those atoms.", "Electrons between the atoms, as in an electride, count as an atom's unless the density has a maximum there.", "The remaining notes are on the crystal's structure and ground state.", "r²SCAN puts the magnetic metals Cr, Fe and Co too low in energy beside many of their compounds, so one that has been made can seem unstable, most of all where that element is among its competing phases.", "r²SCAN can give a metal moments that are too large, or that the real one lacks, and can choose the wrong order."], "values": {"mean_charges_e": {"Mn": 0.29, "Fe": 0.01, "Ge": -0.45}, "charges_of_unlike_sites_e": {"Fe1": -0.01, "Fe2": -0.02, "Fe3": -0.03, "Fe4": 0.05, "Fe5": 0.03, "Fe6": 0.01}, "mean_basin_volumes_Å3": {"Mn": 11.3, "Fe": 11.7, "Ge": 14.9}}, "structure": {"cell": {"a": 5.773, "b": 8.135, "c": 8.116}, "sites": [["Mn", "2a", 0, 0, 0], ["Fe", "2c", 0.5, 0, 0.5], ["Fe", "2d", 0, 0, 0.5], ["Fe", "4e", 0.25, 0.25, 0], ["Fe", "4f", 0.25, 0.25, 0.5], ["Fe", "8n", 0, 0.2489, 0.2478], ["Fe", "8o", 0.2494, 0, 0.2573], ["Ge", "2b", 0.5, 0, 0]], "relaxed_in": "r²SCAN", "starting_structure": "a calculated one from the Alexandria database"}, "ground_state": {"method": "r²SCAN", "program": "our DFT code", "energy_above_hull_meV_per_atom": 37, "magnetic_order": "ferromagnetic"}, "run_times": {"this_property": ["Our DFT code, r²SCAN single point with Bader charges (16 atoms, 1,024 k-points, spin-polarised): 3.2 min on 16 vCPUs (AMD EPYC)."]}}